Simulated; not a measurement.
{"title": "The residual resistivity of amorphous Ti72Si18N10", "composition, at.%": {"Ti": 72.1, "Si": 17.9, "N": 10.0}, "series": ["The residual resistivity of amorphous Ti–Si–N with Ti:Si about 4:1", "The residual resistivity of amorphous Ti–Si–N with about 10 at.% N"], "method": "The Kubo–Greenwood formula, summed by our own script on the levels and velocities of plane-wave PAW DFT in VASP 6.6.1, in r²SCAN, PBEsol and LDA, all on structures that PBEsol relaxed at 520 eV on 2×2×2 k-points. Each method has one self-consistent run on each cell, on 8 other inequivalent k-points, at 400 eV, with a Gaussian smearing of 0.1 eV and the PBE PAW datasets N, Si and Ti_pv. The runs have no spin, and no moments were tried. A periodic cell conducts perfectly by itself, so each one's conductivity, as a mean over directions, was summed with an added scattering rate η of 0.1 to 0.5 eV (a Lorentzian's half width), and fitted to 1/(ρ + aη) + cη. The result is the cells' mean ρ, and the extrapolation is our own. The atoms are at rest, so it leaves out phonons, as well as grain boundaries, surfaces, spin–orbit coupling and localisation beyond the cell.", "structures found by": "Three glasses of 140 atoms in a cube were quenched on the learned potential PET-MAD-XS, which has no spin, with every mass set to 40 u. Each random packing was held at 4200 K for 4 ps, cooled to 1260 K at a fixed volume, in 20 ps, and then further at zero pressure. The learned potential PET-MAD relaxed its atoms, and PBEsol then relaxed those and its volume. That is a far faster quench than any real one, and a deposited film may be less dense, differently ordered, partly crystalline or of several phases.", "our tests": "We haven't tested the size of the glass's cell, or the speed of its quench.", "lab check": "This method missed its lab check on glasses. r²SCAN (or PBEsol, for one with moments) was off by a factor of 1.5 on average, where our limit for passing is 1.35, against the measured resistivities of 14 amorphous alloys of transition metals with Si, Al or N. It was too low for 12 of them, and sevenfold too low for the richest in Si. It also put two of Ti with Si in the wrong order, among three pairs that differ only in composition. All were of two elements, only one had N, and none had Cu, Ru, Rh, Ir, B, C, O or two transition metals.", "doubts": ["Some of these results are doubtful; see the notes after them."], "results": {"r²SCAN": {"the residual resistivity, in µΩ·cm": 201, "the same from each cell alone, µΩ·cm": [206, 195, 204], "the same from η of 0.2 to 0.6 eV, µΩ·cm": 199, "states at the Fermi level, per eV and atom": 0.86}, "PBEsol": {"the residual resistivity, in µΩ·cm": 186, "the same from each cell alone, µΩ·cm": [189, 180, 188], "the same from η of 0.2 to 0.6 eV, µΩ·cm": 184, "states at the Fermi level, per eV and atom": 0.97}, "LDA": {"the residual resistivity, in µΩ·cm": 182, "the same from each cell alone, µΩ·cm": [185, 176, 184], "the same from η of 0.2 to 0.6 eV, µΩ·cm": 180, "states at the Fermi level, per eV and atom": 0.98}}, "the methods' range, as % of their mean": 10, "each element's rough share of the states at the Fermi level within the atoms' spheres, in r²SCAN, %": {"Ti": 98, "Si": 1, "N": 0}, "the relaxed cells, in PBEsol": {"density, g/cm³": 4.6, "shortest and typical distance from an atom of the first element to the nearest of the second, Å": {"N–N": [2.71, 3.46], "N–Si": [3.02, 3.26], "N–Ti": [1.91, 2.02], "Si–Si": [2.25, 3.51], "Si–Ti": [2.4, 2.52], "Ti–Ti": [2.27, 2.66]}}, "the first cell": {"vectors, Å": [[12.752, 0.0, 0.0], [0.0, 12.752, 0.0], [0.0, 0.0, 12.752]], "atoms, Å": [["N", 6.82, 0.94, 10.68], ["N", 9.81, 7.1, 0.15], ["N", 3.51, 10.1, 1.76], ["N", 1.71, 7.74, 5.92], ["N", 6.77, 9.22, 12.57], ["N", 3.92, 11.34, 11.81], ["N", 11.57, 1.52, 3.71], ["N", 2.79, 4.18, 11.54], ["N", 7.81, 1.04, 7.86], ["N", 9.95, 11.18, 5.09], ["N", 0.08, 3.6, 8.88], ["N", 7.33, 5.21, 2.81], ["N", 6.35, 7.98, 3.56], ["N", 6.78, 11.89, 2.82], ["Si", 6.8, 10.59, 6.01], ["Si", 5.92, 4.91, 12.17], ["Si", 5.35, 3.35, 8.06], ["Si", 12.25, 10.32, 11.02], ["Si", 10.58, 5.65, 3.11], ["Si", 8.81, 11.27, 11.65], ["Si", 2.78, 3.02, 4.94], ["Si", 5.15, 6.88, 7.52], ["Si", 11.58, 7.22, 9.62], ["Si", 8.53, 4.91, 9.18], ["Si", 2.63, 6.66, 2.84], ["Si", 7.89, 1.66, 4.2], ["Si", 0.16, 4.15, 0.59], ["Si", 12.61, 9.26, 1.79], ["Si", 11.75, 0.6, 0.62], ["Si", 9.8, 2.06, 10.2], ["Si", 8.63, 7.11, 6.2], ["Si", 0.5, 11.3, 4.87], ["Si", 2.34, 1.29, 8.95], ["Si", 11.18, 1.12, 7.02], ["Si", 0.51, 0.94, 11.42], ["Si", 8.91, 9.64, 2.44], ["Si", 9.13, 2.86, 0.85], ["Si", 2.66, 9.69, 8.89], ["Si", 3.46, 7.88, 11.95], ["Ti", 12.67, 7.39, 6.77], ["Ti", 3.5, 5.79, 10.7], ["Ti", 11.28, 2.7, 12.07], ["Ti", 8.66, 11.9, 3.66], ["Ti", 3.46, 5.0, 8.21], ["Ti", 0.29, 2.18, 4.97], ["Ti", 2.1, 5.69, 0.25], ["Ti", 1.92, 5.59, 5.4], ["Ti", 11.68, 8.09, 12.29], ["Ti", 3.89, 3.16, 10.19], ["Ti", 7.08, 0.93, 1.92], ["Ti", 10.2, 8.48, 7.76], ["Ti", 9.96, 1.01, 2.44], ["Ti", 0.68, 5.53, 8.71], ["Ti", 3.13, 0.5, 11.32], ["Ti", 0.52, 11.41, 0.28], ["Ti", 4.91, 9.49, 7.54], ["Ti", 7.49, 7.56, 8.62], ["Ti", 11.08, 4.35, 9.84], ["Ti", 4.63, 10.99, 9.93], ["Ti", 4.61, 1.33, 1.1], ["Ti", 6.33, 7.39, 11.69], ["Ti", 8.77, 8.77, 12.61], ["Ti", 8.95, 9.5, 5.22], ["Ti", 8.86, 3.87, 3.0], ["Ti", 4.61, 4.71, 5.83], ["Ti", 5.6, 6.13, 3.34], ["Ti", 2.81, 1.37, 2.91], ["Ti", 8.38, 4.1, 11.57], ["Ti", 4.79, 11.6, 2.53], ["Ti", 6.02, 12.67, 4.69], ["Ti", 5.99, 2.38, 11.87], ["Ti", 0.02, 6.44, 2.05], ["Ti", 11.18, 12.69, 4.89], ["Ti", 8.02, 6.05, 0.94], ["Ti", 11.74, 3.67, 7.16], ["Ti", 4.02, 1.65, 6.74], ["Ti", 6.98, 9.77, 10.63], ["Ti", 4.54, 6.43, 0.99], ["Ti", 5.8, 12.34, 11.89], ["Ti", 1.43, 7.71, 10.36], ["Ti", 7.14, 5.16, 7.09], ["Ti", 0.23, 0.26, 2.82], ["Ti", 4.28, 10.54, 5.24], ["Ti", 10.92, 12.59, 11.09], ["Ti", 12.22, 1.71, 9.21], ["Ti", 10.15, 2.36, 5.01], ["Ti", 5.24, 2.31, 3.97], ["Ti", 0.04, 9.43, 8.64], ["Ti", 12.3, 4.96, 4.89], ["Ti", 9.95, 9.49, 10.21], ["Ti", 6.04, 5.29, 9.65], ["Ti", 1.36, 4.1, 2.88], ["Ti", 2.58, 7.45, 7.74], ["Ti", 8.27, 12.67, 9.47], ["Ti", 11.21, 10.44, 3.51], ["Ti", 3.79, 3.64, 0.32], ["Ti", 6.16, 12.35, 7.6], ["Ti", 6.34, 7.99, 5.55], ["Ti", 4.65, 8.1, 9.74], ["Ti", 10.3, 5.89, 7.69], ["Ti", 1.85, 9.81, 6.39], ["Ti", 2.29, 10.2, 11.36], ["Ti", 6.81, 2.08, 6.48], ["Ti", 3.81, 4.26, 2.95], ["Ti", 9.65, 4.83, 5.44], ["Ti", 11.6, 3.15, 2.51], ["Ti", 2.16, 8.7, 1.09], ["Ti", 11.04, 11.66, 8.53], ["Ti", 2.08, 10.57, 3.13], ["Ti", 1.42, 1.88, 0.82], ["Ti", 1.14, 3.49, 10.71], ["Ti", 6.37, 3.75, 1.67], ["Ti", 7.27, 11.0, 0.99], ["Ti", 1.59, 3.19, 7.4], ["Ti", 8.38, 0.99, 12.07], ["Ti", 6.68, 10.0, 3.61], ["Ti", 8.1, 10.21, 8.12], ["Ti", 1.04, 11.85, 9.64], ["Ti", 11.45, 10.15, 6.22], ["Ti", 8.8, 12.45, 6.49], ["Ti", 0.82, 8.32, 4.14], ["Ti", 10.44, 7.83, 1.96], ["Ti", 2.58, 12.75, 4.99], ["Ti", 3.62, 7.67, 5.31], ["Ti", 10.57, 10.87, 0.75], ["Ti", 6.7, 8.25, 1.58], ["Ti", 8.22, 6.9, 3.64], ["Ti", 9.26, 2.65, 7.7], ["Ti", 3.35, 11.92, 7.73], ["Ti", 7.35, 2.55, 9.48], ["Ti", 2.92, 11.85, 0.82], ["Ti", 12.62, 5.8, 11.47], ["Ti", 0.71, 12.73, 7.14], ["Ti", 10.54, 5.26, 0.51], ["Ti", 9.39, 6.68, 10.93], ["Ti", 4.81, 9.79, 0.13], ["Ti", 5.12, 0.93, 9.43], ["Ti", 4.41, 8.71, 2.94], ["Ti", 10.85, 7.54, 4.9], ["Ti", 7.09, 4.21, 4.67]]}, "notes_on_the_results": {"doubts": ["Its Si atoms have on average 0.0 N within 2.2 Å. So fast a quench keeps much of the melt's chemical order, and a real film may have more such bonds, and another resistivity."]}, "run_times": ["melting and quenching, on the learned potential PET-MAD-XS, 3 runs (140 atoms): 858 to 875 s each on 4 vCPUs (Intel Xeon).", "relaxations with the learned potential PET-MAD, and not DFT, 3 runs (140 atoms): 23 to 30 s each on 4 vCPUs (Intel Xeon).", "PBEsol relaxation, in VASP, 3 runs (140 atoms): 2,558 to 3,651 s each on 32 vCPUs (AMD EPYC, Intel Xeon).", "r²SCAN single point with optical matrix elements, in VASP, 3 runs (140 atoms): 1,888 to 2,835 s each on 32 vCPUs (AMD EPYC).", "PBEsol single point with optical matrix elements, in VASP, 3 runs (140 atoms): 1,019 to 1,158 s each on 32 vCPUs (AMD EPYC, Intel Xeon).", "LDA single point with optical matrix elements, in VASP, 3 runs (140 atoms): 1,047 to 1,599 s each on 32 vCPUs (AMD EPYC, Intel Xeon)."]}